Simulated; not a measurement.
{"formula": "Ba2ZnN2", "space_group": "I4/mmm", "property": "electric field gradients and quadrupole couplings", "method": {"name": "r²SCAN", "program": "dft", "known_error": "In our tests on 74 crystals, 83 quadrupole couplings of various elements lay typically 10% from the measured ones, and within 25% four times in five, though small ones can be far off."}, "notes": ["The gradients are for atoms at rest. Vzz is the tensor's principal value of largest size. A coupling is the size of eQVzz/h, for the isotope's tabulated quadrupole moment Q (Stone, IAEA, INDC(NDS)-0833, 2021)."], "structure": {"cell": {"a": 4.175, "c": 12.906}, "sites": [["Ba", "4e", 0, 0, 0.3444], ["Zn", "2a", 0, 0, 0], ["N", "4e", 0, 0, 0.1409]], "relaxed_in": "r²SCAN", "starting_structure": "a measured one from the Crystallography Open Database"}, "values": {"sites": {"Ba": {"Vzz_1e21_V_per_m2": 16.1, "asymmetry": 0.0, "isotope": "137Ba", "quadrupole_coupling_size_MHz": 92.0, "highest_NQR_line_MHz": 46.0}, "Zn": {"Vzz_1e21_V_per_m2": -20.5, "asymmetry": 0.0, "isotope": "67Zn", "quadrupole_coupling_size_MHz": 60.5, "highest_NQR_line_MHz": 18.2}, "N": {"Vzz_1e21_V_per_m2": 2.34, "asymmetry": 0.0, "Vzz_axis": "along c (towards a neighbouring Zn)", "isotope": "14N", "quadrupole_coupling_size_MHz": 1.16, "highest_NQR_line_MHz": 0.867}}}, "ground_state": {"method": "r²SCAN", "program": "dft", "energy_above_hull_meV_per_atom": 0, "magnetic_order": "none"}, "notes_on_the_results": {"notes": ["By Löwdin's projections, N's p orbital along the axis of Vzz holds 1.39 electrons, and the two across it 1.49 each on average. These counts move charge from anions to cations, so they compare only between sites with like neighbours, and to about 0.03 electron. So small an imbalance says little about the gradient.", "The remaining notes are on the crystal's structure and ground state.", "At its size, the gap in r²SCAN is typically 20 to 40% too narrow, by our tests, and can be under half the real one."]}, "run_times": {"this_property": ["r²SCAN single point with electric field gradients (5 atoms, 400 k-points): 7 s on 4 vCPUs (Intel Xeon).", "r²SCAN single point (5 atoms, 400 k-points): 6 s on 4 vCPUs (Intel Xeon).", "Together these used 52 vCPU-seconds."]}}